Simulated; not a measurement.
{"formula": "Al4C3", "space_group": "R-3m", "property": "vacancy", "of": {"defect": "Al vacancy", "site": ["Al", "6c", 0, 0, 0.2935], "charge": 0}, "method": {"name": "r²SCAN supercell, relaxed in a fixed cell", "program": "dft", "known_error": "In 25 pure metals the vacancy's energy was 0.3 eV from the measured one on average and up to 1.1 eV off, and five vacancies other than O's in compounds with a gap were 0.2 to 1.1 eV too low; no alloy or metallic compound was checked, and of magnetic compounds only two oxides, whose O vacancies were 0.3 and 0.9 eV too high."}, "notes": ["It is in a supercell of 84 atoms that repeats every 10.0 Å.", "In the compound the chemical potential of Al is at most its element's, and wherever it is lower, the vacancy costs less by as much.", "This functional tends to spread holes that may really be localised, with a distortion and a deep level, and no starting structure was made to localise one.", "Only the neutral defect was calculated, though in a crystal with a gap a charged one may cost less.", "An element's sites are numbered in the order in which the structure lists them.", "The remaining notes are on the crystal's structure and ground state.", "The gap in r²SCAN is typically 20 to 30% too narrow, by our tests."], "structure": {"cell": {"a": 3.337, "c": 24.948}, "sites": [["Al", "6c", 0, 0, 0.1301], ["Al", "6c", 0, 0, 0.2935], ["C", "3a", 0, 0, 0], ["C", "6c", 0, 0, 0.2168]], "relaxed_in": "r²SCAN", "starting_structure": "a measured one from the Crystallography Open Database"}, "values": {"formation_energy_with_its_atom_put_in_its_element_eV": 4.12, "the_same_with_no_atom_moved_eV": 5.94, "element_as": "fcc Al (space group Fm-3m)", "change_of_net_moment_muB": 1.1}, "ground_state": {"method": "r²SCAN", "program": "dft", "energy_above_hull_meV_per_atom": 0, "magnetic_order": "none"}, "notes_on_the_results": {"notes": ["Of the sites that DFT relaxed, the cheapest is Al2.", "Relaxing moves the nearest atoms: 4 C by 0.17 Å outwards on average.", "The crystal's gap in r²SCAN is 1.70 eV, and the vacancy leaves 1.0 empty states in it, about 0.6 eV above the valence band, and 2.0 holes in the valence band or near it. Electrons or holes crowd the band of so small a cell, and an estimate of that, 0.29 eV, has been taken off the energy. Even so, the vacancy's energy can lie 0.5 eV from a lone one's.", "A learned potential (PET-OMat) gave DFT its first guess, and found no other low minimum by pushing the atoms around this vacancy. A further site was relaxed only with that potential, which puts Al1 higher, though it can misrank them."]}, "run_times": {"this_property": ["The learned potential PET-OMat, relaxations of a supercell with a vacancy (83 atoms, 2 defect positions): 31 s on 16 vCPUs (Intel Xeon).", "r²SCAN relaxation in a fixed cell, 3 runs (9 k-points): from 49 s (83 atoms, 5 steps) to 2.1 min (84 atoms, 4 steps) on 16 vCPUs, summing to 4.3 min.", "r²SCAN single point, 4 runs (83 atoms, spin-polarised): from 26 s to 1.7 min (both of those: 9 k-points) on 16 vCPUs (AMD EPYC), summing to 4.0 min.", "r²SCAN single point, 2 runs (7 atoms): 4 s (108 k-points) and 6 s (192 k-points) on 4 vCPUs (Intel Xeon).", "Together these used 2.4 vCPU-hours.", "Its runs, timed or not, include those on the perfect crystal, but not any shared ones behind its element's energy."]}}